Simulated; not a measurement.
{"step": "Cu(hfac)2* → Cu(CF3C(O)CC(CF3)O)(hfac)* + H*", "abbreviations": {"hfac": "hexafluoroacetylacetonate, C5HO2F6"}, "face": "η₂-CuAl(001)", "about": "Part of a network of reactions for the thermal atomic layer deposition of CuAl on itself. The slab was cut from the crystal at rev-vdW-DF2's lattice (a = 12.064, b = 4.085, c = 6.914 Å), and is 11.3 Å thick, with its lowest 70% of atoms held and Al and Cu outermost. That cell is monoclinic, with β = 124.9°. In rev-vdW-DF2 it had the lowest surface energy of 43 endings of 6 low-index faces that aren't polar, each in its smallest cell, at chemical potentials midway between those of the film's equilibria with its two neighbouring solids. In rev-vdW-DF2's tests of this slab with Cl, CO and an adatom, a finer k-mesh than the energies' moved an energy of adsorption by up to 0.02 eV (1.6%), a wider cell (where the site was the same) by 0.01 eV (1.1%), and more held layers by 0.05 eV (3.6%), where the percentages are of those energies' mean size. The film is taken to be this form of the crystal, though it may grow in another, or be amorphous.", "method": "Plane-wave PAW DFT in our DFT code. rev-vdW-DF2 made the structures and vibrations, from starts that learned potentials proposed, and r²SCAN+rVV10, optB88-vdW and RPBE are single points on those structures. optB88-vdW is close kin to rev-vdW-DF2, so their agreement shows little, and RPBE has no dispersion, so it binds large fragments too weakly. A star marks what is adsorbed. Each fragment is alone in its cell on a clean face, where a film that grows is crowded and rough. Energies are electronic, with no zero-point energy unless they say so. The slab is Al72Cu66, with its lowest 96 atoms held, in a cell of 1.48 nm² by 30 Å, with a dipole correction. Its k-mesh is 2×2 shifted for structures and 3×3 shifted for energies, which are extrapolated from a Gaussian smearing of 0.2 eV. Each energy had a search for lower electronic states. rev-vdW-DF2's also tested for a magnet, and the other methods have spin only where it found one. Wavenumbers are with the slab held still, so by the reduced mass the stretch of a bond to one of its atoms is too low, by up to about half where that atom is much the lighter. Reactants and products are each at their lowest found, and apart, from runs that aren't among those timed here. For a metal complex that any cycle doses, a whole silane, H2, O2, O3 and N2O, that is only among the forms in which it lands from the gas. Free molecules and solids were relaxed in rev-vdW-DF2 too, in cells and meshes of their own, and each method has one cutoff for them and the slab. Atoms count as bonded within 1.22 times the sum of their covalent radii plus 0.1 Å, and hollows of different stacking aren't told apart.", "search": "The learned potential PET-MAD began 36 scans and 80 guesses with the bonds half made, and refined the lowest, which it also tried at 24 other places. Another learned potential climbed from 32 copies of the lowest tops. DFT tried 1 of the lowest paths, and a lower one may exist. Moves between sites and conformers are taken to be faster than the step. One calculator jumped between all these structures, which is the likely cause of any warning on its trajectory's energy.", "known_errors": ["Against 15 barriers of small molecules on Ru, Rh, Ir and NiAl, derived from measurements (three are those of functionals that match molecular beams, one of them RPBE), the mean absolute error was 0.41 eV (46% of the mean size) in rev-vdW-DF2, 0.50 (55%) in r²SCAN+rVV10, 0.35 (39%) in optB88-vdW and 0.16 (18%) in RPBE. On average rev-vdW-DF2 put the 7 from the gas 0.56 eV (77%) too low, the 5 splittings on the surface 0.29 eV (31%) too low and the 3 recombinations 0.28 eV (22%) too high. In rev-vdW-DF2, 29 differences between them of over 0.2 eV (0.87 on average) were 58% off, and 86% had the right sign. So rev-vdW-DF2 missed our pass mark (0.2 eV and 25%, with differences under 50% off and 85% right in sign). RPBE met it. Trends between faces are barely tested. No measured case had a halogen, a precursor or a large ligand, or was on Mo or a silicide.", "In all 26 whole reactions that were checked against tabulated enthalpies (of metal halides, carbonyls and RuO₄), all four methods put the way from the gaseous precursor to the film too far uphill, by a mean 1.6 to 1.9 eV a molecule (47% to 57% of the mean size). Their spread doesn't show this error, and how it's shared among the steps is unknown.", "A random 162 steps were searched again on PET-MAD alone, about three times as hard and from another seed. In rev-vdW-DF2 its top was over 0.1 eV lower (about 14% of a typical barrier) in 24, and that much higher in 11. Only 10 of the lower ones were converged saddles that lead to the products, and those were at most 0.5 eV lower.", "As a test of the program alone, VASP made r²SCAN+rVV10 single points on the same structures for 1099 steps of smaller fragments without spin. Its barriers differed from our DFT code's by a mean 0.004 eV (0.6% of their mean size), and by at most 0.03."], "outcome": "On the lowest proposed path DFT couldn't converge this step's saddle, so the barrier is only an estimate, which may be too high or too low. The top is no stationary point: DFT relaxed it with its reacting coordinates held where PET-MAD's path was highest, and with springs on any other bond within the adsorbate that was about to part. ", "reaction_energy_eV": {"rev-vdW-DF2": -0.17, "r²SCAN+rVV10": -0.08, "optB88-vdW": -0.26, "RPBE": 0.01, "range": "0.27 eV, 208% of their mean size (0.18 eV without RPBE)", "signs": "too near zero to tell"}, "in_rev-vdW-DF2": {"apart": {"Cu(hfac)2*": "Cu to 3 Al and 2 Cu; O to 1 Al (×3); C to 1 Al", "Cu(CF3C(O)CC(CF3)O)(hfac)*": "Cu to 3 Al and 2 Cu; O to 1 Al (×3); C to 1 Al (×2)", "H*": "H to 1 Al"}, "at_the_top": {"bonds_to_the_slab_Å": {"Cu1–Al(s)": [2.52, 2.52, 2.79], "Cu1–Cu(s)": [2.54, 2.56], "O2–Al(s)": [1.84], "C4–Al(s)": [2.21], "H5–Cu(s)": [1.69], "O7–Al(s)": [1.91], "O16–Al(s)": [1.82], "C20–Al(s)": [2.16], "O21–Al(s)": [1.78]}, "own_bonds_Å": {"O2–C3": 1.3, "C3–C4": 1.4, "C4–C6": 1.39, "Cu1–O7": 2.1, "C6–O7": 1.34, "C6–C8": 1.51, "C8–F9": 1.35, "C8–F10": 1.37, "C8–F11": 1.35, "C3–C12": 1.54, "C12–F13": 1.34, "C12–F14": 1.34, "C12–F15": 1.37, "Cu1–O16": 2.08, "O16–C17": 1.37, "C17–C18": 1.35, "C18–C20": 1.48, "C20–O21": 1.42, "C20–C22": 1.53, "C22–F23": 1.36, "C22–F24": 1.38, "C22–F25": 1.35, "C17–C26": 1.51, "C26–F27": 1.38, "C26–F28": 1.35, "C26–F29": 1.35}, "bader_charge_e": -4.13, "bader_charges_e": {"Cu1": 0.27, "O2": -1.33, "C3": 0.75, "C4": -0.46, "C6": 0.64, "O7": -1.27, "C8": 1.74, "F9": -0.63, "F10": -0.61, "F11": -0.61, "C12": 1.76, "F13": -0.63, "F14": -0.61, "F15": -0.65, "O16": -1.32, "C17": 0.53, "C18": -0.02, "C20": 0.06, "O21": -1.29, "C22": 1.68, "F23": -0.64, "F24": -0.67, "F25": -0.62, "C26": 1.72, "F27": -0.64, "F28": -0.63, "F29": -0.62}, "work_function_eV": {"clean": 4.1, "with_it": 5.26}, "d_band_centre_of_the_bonded_atoms_when_clean_eV": -3.66, "largest_move_of_a_slab_atom_Å": 0.51, "wavenumbers_cm-1": "1100i 23 33 35 37 40 45 48 57 58 62 66 81 87 97 110 124 135 141 142 155 177 193 205 223 235 255 269 301 302 305 310 319 348 368 381 394 401 462 465 471 475 480 492 497 510 512 550 586 598 603 616 622 652 656 676 681 722 729 743 782 834 850 864 944 987 1004 1015 1018 1047 1053 1083 1107 1110 1122 1129 1138 1151 1170 1190 1236 1250 1317 1340 1540 1619 3094", "structure_Å": "Cu1 0.00 0.00 1.34; O2 -5.17 -2.24 1.86; C3 -4.05 -2.70 2.34; C4 -2.77 -2.25 2.00; H5 -2.98 -0.94 1.13; C6 -1.57 -2.09 2.67; O7 -0.38 -1.94 2.06; C8 -1.52 -1.58 4.09; F9 -2.72 -1.64 4.70; F10 -1.13 -0.26 4.11; F11 -0.63 -2.26 4.84; C12 -4.25 -3.92 3.26; F13 -3.09 -4.44 3.70; F14 -5.00 -3.59 4.33; F15 -4.91 -4.93 2.60; O16 1.88 0.68 1.91; C17 2.16 1.76 2.71; C18 1.51 2.94 2.78; H19 1.92 3.67 3.47; C20 0.27 3.35 2.06; O21 -0.56 2.25 1.71; C22 -0.53 4.28 2.96; F23 0.20 5.39 3.28; F24 -1.68 4.74 2.35; F25 -0.93 3.72 4.11; C26 3.34 1.48 3.62; F27 4.47 1.19 2.89; F28 3.65 2.52 4.42; F29 3.11 0.40 4.40; Cu(s) 0.19 -0.05 -1.21; Al(s) 0.01 -2.27 0.22; Al(s) -1.15 1.85 0.08; Cu(s) -1.97 -0.56 -0.16; Al(s) 2.43 0.71 0.17; Al(s) -6.07 -2.23 0.26; Al(s) -2.61 -3.12 -0.02; Al(s) 0.96 4.41 0.30"}}, "notes": ["Whatever has over nine atoms other than H is in a wider cell than the rest. Each energy is taken against its own cell's clean slab.", "Past the top further bonds part, to give Cu(hfac)* + CF3C(O)CC(CF3)O* + H*, so the path doesn't end at the equation's products, and any backward rate follows only from detailed balance."], "doubts": ["Some of these results are doubtful; see the notes after them."], "notes_on_the_results": {"doubts": ["On PET-MAD the molecule broke as it landed in 43 of 112 tries, so it probably also has a faster way to split than this one."]}, "run_times": ["a search for a fragment's poses with the learned potential PET-MAD (167 atoms): 3,991 s on 16 vCPUs (AMD EPYC).", "a search for a step's saddles with the learned potential PET-MAD (167 atoms): 7,467 s on 16 vCPUs (Intel Xeon).", "rev-vdW-DF2 search for a saddle and its ends in our DFT code, with the learned potential PET-MAD choosing the steps, 2 runs (167 atoms): 1,367 to 6,554 s each on 16 vCPUs (Intel Xeon).", "rev-vdW-DF2 relaxation of a slab in our DFT code (138 atoms): 83 s on 16 vCPUs (AMD EPYC).", "rev-vdW-DF2 single point on a slab in our DFT code, with a search for lower electronic states, 3 runs (138 to 167 atoms): 58 to 892 s each on 16 vCPUs (AMD EPYC, Intel Xeon).", "r²SCAN+rVV10 single point on a slab in our DFT code, with a search for lower electronic states, 2 runs (138 to 167 atoms): 311 to 569 s each on 16 vCPUs (AMD EPYC).", "optB88-vdW single point on a slab in our DFT code, with a search for lower electronic states, 2 runs (138 to 167 atoms): 237 to 238 s each on 16 vCPUs (Intel Xeon).", "RPBE single point on a slab in our DFT code, with a search for lower electronic states, 2 runs (138 to 167 atoms): 134 to 166 s each on 16 vCPUs (AMD EPYC, Intel Xeon).", "searches for saddles and their ends with a learned potential, and not DFT (167 atoms): 42 s on one shared H100.", "rev-vdW-DF2 force constants of an adsorbate by finite differences in our DFT code, 5 runs (167 atoms): 1,249 to 4,844 s each on 16 vCPUs (AMD EPYC, Intel Xeon)."]}